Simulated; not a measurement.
{"material": "amorphous C₅₅H₃₃Si₁₂ at 2.372 g/cm³", "nominal_atomic_percent": {"C": 55.0, "H": 33.0, "Si": 12.0}, "how_its_cells_were_made": "Learned potentials (NEPs) cooled 6 melts of about 132 atoms (starting temperature 4000 K) at 8.8 to 35 K/ps, at the stated density. Of several coolings of each, the amorphous one of lowest energy was annealed by the learned potential PET-MAD. The amorphous ones were 4 from NEP89. VASP, in r²SCAN+rVV10 without spin, then relaxed each glass's atoms at 0 K. Springs hindered gas molecules from forming while it was hot. The density is an input. So fast a quench leaves far more dangling bonds than a real film has, and the composition may really crystallise or unmix.", "cells": 4, "density": {"method": "It's an input.", "g_per_cm3": 2.37}, "pressure": {"method": "The static pressure at that density, in r²SCAN+rVV10 by our DFT code.", "known_error": "It was within 1.5 GPa of VASP's in 19 films. It depends on the quench, and isn't a prediction of a deposited film's stress.", "caution": "Some of these results are doubtful; see the notes after them.", "gpa": 12.5, "notes_on_the_results": {"caution": ["At this density the quenched network is strongly compressed, so the values below aren't those of a film that is free of stress."]}}, "thermal_conductivity": {"method": "Calculated by the harmonic theory of Allen and Feldman, in r²SCAN+rVV10 without spin, by our plane-wave PAW DFT code. That relaxed each cell's atoms again at its volume, to 0.003 eV/Å, and found its force constants by perturbation theory, at 500 eV and the k-point (¼, ¼, ¼). They were interpolated to 4×4×4 wavevectors. The long-ranged forces of the Born charges are left out in every cell, where the filled and empty levels at that k-point, which may be a defect's, lie within 0.5 eV, and the levels there are smeared by 0.05 eV. A mode's diffusivity sums its couplings to the others by the heat flux, and we gave that sum's delta function a Gaussian's standard deviation of 2.3 to 2.4 meV, which is four spacings of the lower half of the modes. The modes have Bose–Einstein statistics, and the structure is frozen at every temperature. Anharmonicity, the long free paths of sound waves, any electrons' heat and a film's interfaces are left out.", "known_error": "It failed its check, and can read far too low. For 17 films of silicon nitride, silicon and carbon at room temperature, it gave a median 0.7 of the measured value, and 0.4 to 1.0 for eight in ten. It told them apart no better than one constant does. Hydrogenated silicon came out at a third of the measured value, and a bulk diamond-like carbon at under a tenth. Three carbon films read 0.8 to 1.5 at room temperature, and 0.4 to 0.9 at 100 K.", "numerical_tests": "In tests on ten networks' cells, more k-points moved the value at 300 K by 1% or less, and the Born charges' forces by up to 3%. Twice the atoms raised silicon's by 11%. VASP's force constants, with our own sum, agreed within about 1% in one cell.", "cautions": ["Some of these results are doubtful; see the notes after them."], "at_300_k_w_per_m_k": 1.09, "its_standard_error_over_the_cells": 0.05, "by_cell_at_300_k_w_per_m_k": {"1": 1.05, "2": 1.25, "3": 1.04, "4": 1.02}, "thermal_diffusivity_at_300_k_mm2_per_s": 0.536, "by_temperature_w_per_m_k": {"100 K": 0.396, "150 K": 0.632, "200 K": 0.822, "250 K": 0.971, "300 K": 1.09, "400 K": 1.26, "500 K": 1.36, "600 K": 1.43}, "notes_on_the_results": {"cautions": ["In every cell, halving or doubling the Gaussian changes the value at 100 K by 12 to 14%."]}}, "minimum_thermal_conductivity": {"method": "Cahill and Pohl's formula, for comparison, with the speeds of sound from Voigt's averages of VASP's r²SCAN+rVV10 elastic constants. For those a learned potential proposed how the ions follow a strain.", "known_error": "For 17 films, the value at 300 K was a median 0.75 of the measured one, and 0.55 to 1.5 for eight in ten. It told them apart no better than one constant does.", "longitudinal_and_transverse_speeds_km_per_s": [10.5, 5.8], "at_300_k_w_per_m_k": 1.9, "at_high_temperature_w_per_m_k": 3.3}, "thermodynamics": {"method": "Our harmonic sums over the same r²SCAN+rVV10 modes of our DFT code, at constant volume.", "known_error": "They weren't checked against measurements. They leave out anharmonicity, expansion, the glass transition and the configurational entropy.", "heat_capacity_j_per_g_k": {"100 K": 0.19, "150 K": 0.359, "200 K": 0.53, "250 K": 0.697, "300 K": 0.856, "400 K": 1.14, "500 K": 1.36, "600 K": 1.54}, "vibrational_entropy_at_300_k_j_per_k_and_mole_of_atoms": 6.2, "zero_point_energy_mev_per_atom": 200.0}, "vibrations": {"method": "Our sums over the same harmonic r²SCAN+rVV10 modes and Allen–Feldman diffusivities of our DFT code, with the cells pooled. A participation ratio is 1 where all atoms share a mode's energy equally.", "known_error": "They weren't checked against measurements. In four cells of various glasses, VASP's wavenumbers agreed within about 5 cm⁻¹ (root mean square). So small a cell describes the lowest band poorly, and overstates a localised mode's participation ratio.", "columns": ["per cent of the modes", "their mean diffusivity in mm²/s", "per cent of the conductivity at 300 K", "their mean participation ratio at Γ"], "by_wavenumber_per_cm": {"0 to 200": [5.1, 1.084, 28.4, 0.24], "200 to 400": [13.3, 0.646, 38.3, 0.31], "400 to 600": [12.8, 0.465, 20.2, 0.34], "600 to 800": [12.3, 0.313, 8.8, 0.31], "800 to 1000": [10.5, 0.181, 2.7, 0.21], "1000 to 1200": [12.7, 0.115, 1.1, 0.18], "1200 to 1400": [13.0, 0.078, 0.4, 0.15], "1400 to 1600": [8.0, 0.039, 0.1, 0.08], "1600 to 1800": [1.4, 0.017, 0.0, 0.04], "2000 to 2200": [0.3, 0.0, 0.0, 0.01], "2200 to 2400": [0.3, 0.0, 0.0, 0.01], "2600 to 2800": [0.3, 0.0, 0.0, 0.01], "2800 to 3000": [2.0, 0.001, 0.0, 0.01], "3000 to 3200": [6.3, 0.004, 0.0, 0.02], "3200 to 3400": [1.8, 0.001, 0.0, 0.01]}}, "notes_on_the_results": {"remarks": ["2 of the 6 melts ended with crystallites or stacked layers, and are left out."]}, "run_times": ["r²SCAN+rVV10 relaxation, perturbation theory and Allen–Feldman sums in our DFT code, 4 runs (127 to 133 atoms): 527 to 658 s each on 16 vCPUs (AMD EPYC)."]}